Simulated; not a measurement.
{"formula": "YSc2Zn2", "space_group": "P4/mbm", "property": "optical response and colour of a metal", "method": {"name": "r²SCAN", "program": "dft", "known_error": "In our tests on 21 metals, its reflectance near 633 nm missed the measured one by 4 percentage points in the median, but by 19 to 28 in copper, TiN and AuAl₂, and in an earlier test by 38 in VN."}, "notes": ["The spectrum is that of independent particles, without local fields or spin–orbit coupling. The free electrons' damping isn't calculated, but taken as 0.1 eV. The transitions between bands are smeared by 0.1 eV, and their lifetimes, which would smooth peaks and dips, are left out.", "A reflectance is a flat surface's at normal incidence, and the colour is that of its mirror reflection in daylight. They and ε are means over polarisations. The film is free-standing and has that mean ε, and the sunlight is AM1.5G. The sphere is far smaller than the wavelength, and a value for a range is a mean over photon energy.", "The lowest plasmon is taken as the first energy at which ε₁ rises through zero with an ε₂ under 2, or under 5 if that zero is sharp. The strongest peak of energy loss can lie far higher. Over 8 eV ε₁ often grazes zero, so the plasmon can be many eV wide, and another zero could have counted. Its energy hasn't been tested against measurement."], "structure": {"cell": {"a": 7.858, "c": 3.52}, "sites": [["Y", "2a", 0, 0, 0], ["Sc", "4h", 0.1703, 0.6703, 0.5], ["Zn", "4g", 0.3747, 0.8747, 0]], "relaxed_in": "r²SCAN", "starting_structure": "a calculated one from the Alexandria database"}, "values": {"unscreened_plasma_energy_of_free_electrons_eV": 2.54, "least_unscreened_plasma_energy_over_polarisations_eV": 1.84, "polarisation_of_plasmon_and_onset": "along c", "lowest_plasmon_eV": 12.72, "interband_onset_eV": null, "reflectance_percent": {"450 nm": 41, "550 nm": 48, "633 nm": 58, "650 nm": 60}, "permittivity_at_633_nm": {"ε1": -6.1, "ε2": 10}, "interband_ε2": {"0.5 eV": 112, "0.75 eV": 63, "1 eV": 44, "1.25 eV": 24, "1.5 eV": 17, "2 eV": 9.6, "3 eV": 7.3, "5 eV": 6.8}, "plasmonic_quality_−ε1/ε2_at_633_nm": 0.6, "colour_CIELAB": {"L*": 76, "a*": 3, "b*": 8, "C*": 9}, "sunlight_absorbed_by_an_opaque_piece_percent": 39, "daylight_through_a_10_nm_film_percent": 42, "width_of_hyperbolic_range_eV": 0.0, "absorption_of_a_small_sphere_in_water_um2_per_um3": {"400 to 700 nm": 28, "700 to 1350 nm": 5.8}, "mean_interband_ε2_from_800_to_2500_nm": 48}, "ground_state": {"method": "r²SCAN", "program": "dft", "energy_above_hull_meV_per_atom": 91, "magnetic_order": "none"}, "notes_on_the_results": {"notes": ["The free electrons' plasma energy is 2.54 eV (1.8 across c and 3.5 along c). The plasmon is given for light polarised along c, where the crystal conducts best. That polarisation's ε₁ first rises through zero at 3.33 eV, but with an ε₂ of 4.3 that is too damped to count as a plasmon. With such a loss a zero counts only if its width is under a fifth of its energy, and this one's width is 0.69 eV. The lowest zero that is sharp, or has little loss, is the plasmon at 12.72 eV.", "For light polarised along c, the ε₂ of the transitions between bands is already over 1 at 0.3 eV, the lowest energy that is looked at, so no onset is given. A clear window, in which it stays under 1 just above the plasmon, is looked for only where the plasmon lies under 5 eV.", "At 633 nm, depending on the polarisation, it reflects 56% across c and 63% along c, a contrast of 8 points by the unrounded values.", "The absorption of a small sphere of it in water has no strong, clear peak between 0.5 and 5 eV. The sphere's plasmon needs ε₁ near −3.5 and a small ε₂.", "From 4.61 eV to 5.84 eV, ε₁ is negative for one polarisation and positive for another, and that is the widest of several such stretches. But to count as hyperbolic it has to be larger in size than ε₂ in both, and no such range is 0.05 eV wide. Within that stretch it comes nearest at 5.11 eV, where ε is 1.2 + 6.3i across c and −1.6 + 8.6i along c."]}, "run_times": {"this_property": ["r²SCAN single point with independent-particle optics (10 atoms, 256 k-points, 152 bands, k·p interpolation between the k-points): 2.1 min on 4 vCPUs (Intel Xeon)."]}}